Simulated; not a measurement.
{"formula": "Ge2P2S6", "space_group": "Pc", "property": "lattice thermal conductivity", "of": {"temperature_K": 300}, "method": {"name": "the phonons' Boltzmann equation with three-phonon, four-phonon and isotope scattering, and wave-like tunnelling between branches, on forces from r²SCAN+rVV10", "program": "The DFT code, phono3py 4.13 and FourPhonon 1.3, with our own scripts for the force constants", "known_error": "In our test of r²SCAN+rVV10 near 300 K on 14 crystals of layers or chains, and none of molecules, it was typically a factor of 1.4 from the measured value, and mostly too high."}, "notes": ["The crystal is taken as perfectly ordered, and any mixing of its elements on one kind of site, as in a solid solution, would usually lower the conductivity, and greatly if their masses differ widely.", "The conductivity is a mean over directions, for the perfect lattice as it is at 0 K, whether or not that survives to this temperature.", "The force constants were fitted to the forces in 142 randomly displaced supercells, with Born charges found by perturbation theory with r²SCAN.", "Across weak bonds the value is the least sure: in three layered crystals, other random supercells moved it by 11 to 24%, and the ratio of the best direction to the worst by up to 37%.", "The strongest bonds set the cubic forces' share, which says little of a loosely held atom.", "The carriers' medians are weighted by the heat that each mode carries, and that of the free path needn't be the product of the other two. These medians follow whichever modes still carry the heat, so more scattering can raise them.", "The carriers' speed along a direction is only its part that way, and the figures that name no direction are of the mean.", "Branches are counted from the lowest at each wavevector.", "The phonons' mesh has 315 wavevectors, and a listed mode's share of the heat is that of all its equivalent wavevectors together. The modes nearest Γ also stand for the longer waves that the mesh misses, so their shares, and those of the lowest frequencies, depend on the mesh.", "Tunnelling between branches is in the conductivity, and is left out of the shares of the heat and of the medians.", "An element's sites are numbered in the order in which the structure lists them.", "Wavevectors q are in the reciprocal axes of the conventional cell.", "The remaining notes are on the crystal's structure and ground state.", "The gap in r²SCAN+rVV10 is typically 20 to 30% too narrow, by our tests."], "values": {"conductivity_W_per_m_K": 1.2, "conductivity_by_axis_W_per_m_K": {"a": 1.6, "b": 0.84, "c": 1.5}, "principal_conductivities_W_per_m_K": [0.84, 0.86, 1.8], "isotopically_pure_conductivity_W_per_m_K": 1.2, "conductivity_in_100_nm_grains_W_per_m_K": 0.89, "conductivity_by_axis_within_one_100_nm_grain_W_per_m_K": {"a": 1.2, "b": 0.62, "c": 1.2}, "frequency_below_which_heat_is_carried_in_100_nm_grains_cm-1": {"50%": 34, "90%": 89}, "percent_of_heat_by_the_lowest_three_branches_in_100_nm_grains": 71, "lattice_thermal_diffusivity_mm2_per_s": 0.74, "isochoric_heat_capacity_MJ_per_m3_K": 1.57, "heat_carriers": {"median_free_path_nm": 25, "median_speed_km_per_s": 2.0, "median_lifetime_ps": 12, "percent_of_heat_capacity_that_carries_half_the_heat": 0.58}, "heat_carriers_along_the_best_direction": {"median_speed_km_per_s": 1.6, "median_lifetime_ps": 12, "percent_of_heat_capacity_that_carries_half_the_heat": 0.42}, "heat_carriers_along_the_worst_direction": {"median_speed_km_per_s": 1.6, "median_lifetime_ps": 14, "percent_of_heat_capacity_that_carries_half_the_heat": 0.23}, "frequency_below_which_heat_is_carried_cm-1": {"50%": 29, "90%": 71}, "percent_of_heat_by_frequency_cm-1": {"0 to 20": 23, "20 to 40": 48, "40 to 60": 15, "60 to 80": 6, "80 to 100": 2, "100 to 120": 1, "120 to 140": 1, "140 to 160": 0, "over 160": 5}, "percent_of_heat_by_branch": {"1": 28, "2": 26, "3": 23, "4": 4, "5": 4, "6": 3, "7 to 60": 12}, "modes_that_carry_the_most_heat": [{"branch": 3, "at": "q = (1/9, 0, −1/5)", "equivalent_wavevectors": 2, "frequency_cm-1": 29, "speed_km_per_s": 4.1, "lifetime_ps": 21, "percent_of_heat": 3.5}, {"branch": 3, "at": "q = (1/9, 1/7, −1/5)", "equivalent_wavevectors": 4, "frequency_cm-1": 34, "speed_km_per_s": 3.5, "lifetime_ps": 13, "percent_of_heat": 2.8}, {"branch": 3, "at": "q = (0, 0, 1/5)", "equivalent_wavevectors": 2, "frequency_cm-1": 23, "speed_km_per_s": 3.5, "lifetime_ps": 22, "percent_of_heat": 2.7}, {"branch": 2, "at": "q = (1/9, 0, −1/5)", "equivalent_wavevectors": 2, "frequency_cm-1": 17, "speed_km_per_s": 2.5, "lifetime_ps": 40, "percent_of_heat": 2.5}, {"branch": 1, "at": "q = (1/9, 1/7, 0)", "equivalent_wavevectors": 4, "frequency_cm-1": 14, "speed_km_per_s": 2.5, "lifetime_ps": 23, "percent_of_heat": 2.5}, {"branch": 3, "at": "q = (0, 1/7, 0)", "equivalent_wavevectors": 2, "frequency_cm-1": 20, "speed_km_per_s": 3.0, "lifetime_ps": 26, "percent_of_heat": 2.4}, {"branch": 3, "at": "q = (1/9, 0, 0)", "equivalent_wavevectors": 2, "frequency_cm-1": 27, "speed_km_per_s": 3.7, "lifetime_ps": 16, "percent_of_heat": 2.3}, {"branch": 2, "at": "q = (1/9, 1/7, 0)", "equivalent_wavevectors": 4, "frequency_cm-1": 23, "speed_km_per_s": 2.4, "lifetime_ps": 22, "percent_of_heat": 2.2}], "heat_capacity_weighted_anharmonic_linewidth_percent_of_frequency": 2.3, "cubic_forces_at_classical_thermal_displacements_percent_of_harmonic": 16, "four_phonon_percent_of_heat_carrying_phonons_scattering": 9, "tunnelling_percent_of_conductivity": 11}, "structure": {"cell": {"a": 6.398, "b": 7.442, "c": 11.456, "beta": 123.29}, "sites": [["Ge", "2a", 0, 0.0947, 0], ["Ge", "2a", 0.4294, 0.3554, 0.4645], ["P", "2a", 0.8321, 0.1365, 0.2346], ["P", "2a", 0.8292, 0.3556, 0.3659], ["S", "2a", 0.0524, 0.4567, 0.8591], ["S", "2a", 0.2018, 0.0715, 0.3388], ["S", "2a", 0.4757, 0.4519, 0.276], ["S", "2a", 0.649, 0.0689, 0.7574], ["S", "2a", 0.6759, 0.2262, 0.0384], ["S", "2a", 0.9667, 0.2328, 0.5529]], "relaxed_in": "r²SCAN+rVV10", "starting_structure": "a guess, made by putting other elements into another crystal's structure, and relaxing or resizing it with learned potentials"}, "ground_state": {"method": "r²SCAN+rVV10", "program": "dft", "energy_above_hull_meV_per_atom": 19, "magnetic_order": "none"}, "notes_on_the_results": {"notes": ["The direction of the lowest principal value lies along b.", "The conductivity would be 9% higher without four-phonon scattering, and 1% lower in the relaxation-time approximation.", "Our own correction for the longest sound waves, which phono3py's mesh samples poorly, gives 15% of the conductivity.", "The grains' walls are taken to scatter every phonon. The conductivity in grains includes 0.13 W/(m K) of tunnelling, which was calculated again with the walls' scattering added to the modes' widths. The values by axis within one grain include tunnelling.", "Tunnelling isn't calculated again for the mean values without four-phonon scattering and with one isotope of each element, but is held at 0.13 W/(m K).", "By the fitted force constants, the lowest optical mode at Γ is 49 cm⁻¹, with 57% of its kinetic energy on Ge (34% on Ge2 and 23% on Ge1) and 35% on S (10% on S2); and the lowest mode of the waves that double the cell, at q = (0, 0, 1/2), is 30 cm⁻¹, with 50% of its kinetic energy on S, 37% on Ge (21% on Ge2 and 16% on Ge1) and 14% on P. Under 40 cm⁻¹ the fit can be off by tens of cm⁻¹, and can hide a weak instability. A mode can be low because its atoms are heavy, so these shares needn't show which atom is held most loosely.", "A separate calculation of its harmonic spectrum, by frozen waves, found no imaginary mode at its own wavevectors."]}, "run_times": {"this_property": ["Drawing of randomly displaced supercells: 3 s on 4 vCPUs (AMD EPYC).", "r²SCAN+rVV10 single point, 146 runs: from 8 s (60 atoms, 2×2×2 k-mesh) to 50 s (100 atoms, 6 k-points) on 16 vCPUs, summing to 38 min.", "r²SCAN DFPT permittivity and Born charges with their ground state (20 atoms, 36 k-points, further k-points of its own for the field's response): 48 s on 16 vCPUs (Intel Xeon).", "phono3py and FourPhonon, phonon Boltzmann transport with three-phonon scattering and randomly sampled four-phonon processes, after a fit of force constants to given forces (20 atoms, 315 three-phonon q-points): 10 min on 16 vCPUs (Intel Xeon).", "Together these used 13 vCPU-hours."]}}